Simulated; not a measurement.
{"formula": "Cu3MgFe2O8", "space_group": "R-3m", "property": "pair of antisites", "of": {"defect": "Cu and Fe on each other's sites", "charge": 0}, "method": {"name": "r²SCAN+U (U = 2.5 eV on Fe) supercell, relaxed in a fixed cell", "program": "dft", "known_error": "It wasn't checked against measurement; in our tests larger cells changed it by up to 0.52 eV, and may change it by more where the two atoms aren't neighbours or leave their sites."}, "notes": ["Two nearby atoms of unlike elements, from among Cu, Fe and Mg, were exchanged in a ferrimagnetic supercell of 84 atoms that repeats every 10.1 Å, and all atoms were relaxed in the fixed cell.", "The remaining notes are on the crystal's structure and ground state.", "r²SCAN binds monovalent Cu in oxides too weakly against divalent Cu and the metal, by about 0.1 eV for each Cu atom in our test against measurement. So it makes Cu₂O unstable against CuO and Cu, though the real one is stable.", "r²SCAN+U can choose the wrong magnetic order, or give one to a crystal that really has none."], "caution": "Some of these results are doubtful; see the notes after them.", "structure": {"cell": {"a": 5.864, "c": 14.327}, "sites": [["Cu", "9d", 0.5, 0, 0.5], ["Mg", "3a", 0, 0, 0], ["Fe", "6c", 0, 0, 0.3794], ["O", "6c", 0, 0, 0.2479], ["O", "18h", 0.158, 0.842, 0.089]], "relaxed_in": "r²SCAN+U (U = 2.5 eV on Fe)", "starting_structure": "a calculated one, made by putting other elements into a structure from the Materials Project or the Crystallography Open Database and relaxing it with the learned potential PET-OMat"}, "values": {"energy_to_exchange_two_nearby_atoms_eV": 0.14}, "ground_state": {"method": "r²SCAN+U", "program": "dft", "energy_above_hull_meV_per_atom": 21, "magnetic_order": "ferrimagnetic"}, "notes_on_the_results": {"notes": ["Those differ slightly, which adds to the error of any difference between the runs, and can by itself fail a check.", "The cheapest pair is Cu–Fe (3.40 Å), whose exchange takes 0.14 eV.", "The mean distance to the atoms that were nearest to each site goes from 2.01 to 2.02 Å with Fe on Cu's site (6 O) and from 1.88 to 1.94 Å with Cu on Fe's site (4 O).", "The exchanged atoms' moments: Fe −3.9 μB, against +3.7 on its own site; Cu −0.7 μB, against −0.9 on its own site. Each is counted in a sphere whose size follows the atom's shortest bond, so part of a change can come from that. It changes the crystal's net moment by −10.00 μB.", "With a U, electrons can settle in several states. Those beside the swap weren't fully searched, and no start moved an electron between atoms, so a lower state may have been missed.", "A learned potential (PET-OMat) gave DFT its first guesses, and found no other low minimum by pushing the atoms around this pair, leaving aside any in which it goes back. Also relaxed: Cu–Mg (2.93 Å), 0.01 eV higher; Cu–Fe (3.49 Å), 0.05 eV higher; Fe–Mg (3.45 Å), 0.26 eV higher. Part of that comparison is only on the relaxation's coarser k-points.", "The remaining notes are on the crystal's structure and ground state.", "The crystal comes out as a metal with its U, which suits insulators: a U favours moments, and an order of charges or orbitals that would open a gap can be missed."]}, "run_times": {"this_property": ["The learned potential PET-OMat, relaxations of a supercell with an antisite pair (84 atoms, 4 defect positions): 41 s on 16 vCPUs (AMD EPYC).", "r²SCAN+U relaxation in a fixed cell, 8 runs (84 atoms, 3×3×3 k-mesh, spin-polarised): from 2.9 min to 5.2 min (both of those: 5 steps) on 16 vCPUs, summing to 31 min.", "r²SCAN+U single point, 8 runs (spin-polarised): from 36 s (14 atoms, 1,152 k-points) to 25 min (84 atoms, 192 k-points) on 16 vCPUs, summing to 61 min.", "r²SCAN+U single point (14 atoms, 162 k-points, spin-polarised): 22 s on 4 vCPUs (AMD EPYC).", "r²SCAN+U single point, 2 runs (84 atoms, 3×3×3 k-mesh, spin-polarised): 15 to 17 min each on 16 vCPUs (AMD EPYC).", "Together these used 33 vCPU-hours.", "Its runs, timed or not, include those on the perfect crystal."]}}